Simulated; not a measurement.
{"formula": "Mg2RuIr5B2", "space_group": "P4/mbm", "property": "Bader charges", "method": {"name": "r²SCAN, with Bader's analysis of the density", "program": "our DFT code", "known_error": "In our tests on over 100 crystals, our DFT code's and VASP's mean charges of an element differed by 0.01 e in the median, and by about 0.3 e at most, in perchlorates, where our DFT code's match a calculation with all the electrons."}, "notes": ["A Bader charge is not an oxidation state: in a salt it's usually smaller, and in an alloy it also counts how the atoms share the space.", "Our own script averages the atoms' charges, and gives any maximum of the density on a bond between two like atoms of a non-metal or metalloid to those atoms.", "Electrons between the atoms, as in an electride, count as an atom's unless the density has a maximum there.", "The values leave out spin–orbit coupling.", "The remaining notes are on the crystal's structure and ground state.", "The magnetic orders were compared without spin–orbit coupling, which is strong on Ru, and can change which is lowest.", "r²SCAN can give a metal moments that are too large, or that the real one lacks, and can choose the wrong order."], "structure": {"cell": {"a": 9.545, "c": 2.902}, "sites": [["Mg", "4g", 0.1774, 0.6774, 0], ["Ru", "2a", 0, 0, 0], ["Ir", "2c", 0, 0.5, 0.5], ["Ir", "8j", 0.0721, 0.2203, 0.5], ["B", "4g", 0.3773, 0.8773, 0]], "relaxed_in": "r²SCAN", "starting_structure": "a calculated one from the Alexandria database"}, "values": {"mean_charges_e": {"Mg": 1.66, "Ru": 0.22, "Ir": -0.77, "B": 0.14}, "mean_basin_volumes_Å3": {"Mg": 5.2, "Ru": 13.9, "Ir": 19.1, "B": 6.2}}, "ground_state": {"method": "r²SCAN", "program": "our DFT code", "energy_above_hull_meV_per_atom": 45, "magnetic_order": "antiferromagnetic"}, "notes_on_the_results": {"notes": ["The remaining notes are on the crystal's structure and ground state.", "Spin–orbit coupling takes the ground state's density of states at the Fermi level from 0.28 to 0.35 per eV per atom."]}, "run_times": {"this_property": ["Our DFT code, r²SCAN single point with Bader charges (40 atoms, 180 k-points, spin-polarised): 2.3 min on 16 vCPUs (Intel Xeon)."]}}